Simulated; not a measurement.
{"formula": "Pd2PtAu6", "space_group": "C2/m", "property": "electric field gradients and quadrupole couplings", "method": {"name": "r²SCAN", "program": "our DFT code", "known_error": "These runs use's own PAW data, which differ from the ground state's."}, "notes": ["The gradients are for atoms at rest. Vzz is the tensor's principal value of largest size. A coupling is the size of eQVzz/h, for the isotope's tabulated quadrupole moment Q (Stone, IAEA, INDC(NDS)-0833, 2021). A site's number counts its element's sites in the structure's order.", "Spin–orbit coupling is left out, which can move the gradients at and beside Pt and Au. In our tests it moved some heavy elements' by next to nothing, and Bi's in Bi₂Se₃ by over half.", "We haven't compared a gradient at Pt with measurement, so the known error doesn't cover it."], "caution": "Some of these results are doubtful; see the notes after them.", "values": {"sites": {"Pd": {"Vzz_1e21_V_per_m2": 1.21, "asymmetry": 0.23, "isotope": "105Pd", "quadrupole_coupling_size_MHz": 19.4, "highest_NQR_line_MHz": 5.75}, "Pt": {"Vzz_1e21_V_per_m2": -0.59, "asymmetry": 0.74}, "Au1": {"Vzz_1e21_V_per_m2": -2.8, "asymmetry": 0.73, "Vzz_axis": "at 26° to its shortest bond (to Au)", "isotope": "197Au", "quadrupole_coupling_size_MHz": 37.0, "highest_NQR_line_MHz": 20.1}, "Au2": {"Vzz_1e21_V_per_m2": -2.67, "asymmetry": 0.96, "Vzz_axis": "towards a neighbouring Au", "isotope": "197Au", "quadrupole_coupling_size_MHz": 35.3, "highest_NQR_line_MHz": 20.1}, "Au3": {"Vzz_1e21_V_per_m2": -4.85, "asymmetry": 0.13, "Vzz_axis": "along its bonds to Pd and Pt", "isotope": "197Au", "quadrupole_coupling_size_MHz": 64.2, "highest_NQR_line_MHz": 32.2}}}, "structure": {"cell": {"a": 7.532, "b": 4.833, "c": 8.42, "beta": 99.22}, "sites": [["Pd", "4i", 0.3332, 0, 0.5561], ["Pt", "2a", 0, 0, 0], ["Au", "4i", 0.0009, 0, 0.3366], ["Au", "4i", 0.3331, 0, 0.8894], ["Au", "4i", 0.3331, 0, 0.227]], "relaxed_in": "r²SCAN", "starting_structure": "a calculated one from the Alexandria database"}, "ground_state": {"method": "r²SCAN", "program": "our DFT code", "energy_above_hull_meV_per_atom": 61, "magnetic_order": "none"}, "notes_on_the_results": {"notes": ["By Löwdin's projections in our DFT code, Au1's d orbitals hold 9.74 electrons, and dxy + dx²−y² − (dxz + dyz)/2 − dz² is +0.02, with z along the axis of Vzz; Au2's d orbitals hold 9.73 electrons, and dxy + dx²−y² − (dxz + dyz)/2 − dz² is +0.01, with z along the axis of Vzz; Au3's d orbitals hold 9.75 electrons, and dxy + dx²−y² − (dxz + dyz)/2 − dz² is +0.02, with z along the axis of Vzz. These counts move charge from anions to cations, so they compare only between sites with like neighbours, and to about 0.03 electron. A positive imbalance makes Vzz more positive, but uneven p orbitals, which aren't counted, often outweigh it.", "The gradient at Pd and Pt is what is left of large parts that cancel. In our repeats of gradients over 0.3 × 10²¹ V/m² that passed our other checks, our DFT code's and VASP's sizes differed by over a quarter at 3 of 36 sites of Pd.", "The gradient at Au1, Au2 and Au3 is less sure than the known error says. Those of linear gold(I) were 11 to 38% too small, and those of square-planar gold(III) up to 1.9 mm/s off, most of all where the measured one is near zero.", "At Pd and Pt, a coarser mesh of k-points may change the gradient by up to a quarter, or by 0.04 × 10²¹ V/m² where it is small.", "Where the asymmetry is near 1, Vzz's sign and axis say little."]}, "run_times": {"this_property": ["Our DFT code, r²SCAN single point with electric field gradients (9 atoms, 2,592 k-points): 86 s on 16 vCPUs (Intel Xeon).", "Our DFT code, r²SCAN single point with electric field gradients on a coarser k-mesh as a check (9 atoms, 1,176 k-points): 1.8 min on 4 vCPUs (Intel Xeon).", "Our DFT code, r²SCAN single point (9 atoms, 605 k-points): 11 s on 16 vCPUs (AMD EPYC).", "Together these used 33 vCPU-minutes."]}}